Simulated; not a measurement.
{"formula": "RbCuTiS3", "space_group": "P2_1/m", "property": "effective masses", "method": {"name": "r²SCAN without spin–orbit coupling or phonons, as the bare bands' conductivity masses, averaged over each edge's carriers at 300 K", "program": "The DFT code and BoltzTraP2 26.3.1"}, "notes": ["A carrier's mass is the harmonic mean over directions.", "The distance to the next band is the least at one k-point, among the states within 0.1 eV of the edge.", "Values are capped at 50 mₑ. A heavier mass is only rough, and the interpolation's noise can make it far too light.", "Coordinates of k are in the reciprocal axes of the conventional cell.", "The remaining notes are on the crystal's structure and ground state.", "r²SCAN puts Cu's and Ag's filled d levels too high, so such a compound's gap is typically 0.6 to 1.1 eV too narrow, and can close."], "caution": "Some of these results are doubtful; see the notes after them.", "structure": {"cell": {"a": 8.505, "b": 3.639, "c": 9.284, "beta": 114.5}, "sites": [["Rb", "2e", 0.2347, 0.25, 0.2592], ["Cu", "2e", 0.0819, 0.25, 0.6054], ["Ti", "2e", 0.6859, 0.25, 0.1606], ["S", "2e", 0.129, 0.25, 0.8623], ["S", "2e", 0.5228, 0.25, 0.8636], ["S", "2e", 0.7768, 0.25, 0.44]], "relaxed_in": "r²SCAN", "starting_structure": "a calculated one from the Alexandria database"}, "values": {"electron_mass_mₑ": 1.3, "electron_masses_by_direction_mₑ": {"along b": 0.54, "normal to the bc plane": 3.6, "along c": 7.8}, "electron_density_of_states_mass_mₑ": 2.1, "effective_density_of_conduction_states_at_300_K_per_cm3": 7.6e+19, "conduction_bottom_at": "zone-boundary point k = (0, 0, 0.5)", "distance_to_the_next_conduction_band_eV": 0.05, "hole_mass_mₑ": 1.0, "hole_masses_by_direction_mₑ": {"along b": 0.48, "along [101]": 1.3, "at 5° from [10−1]": "over 50"}, "hole_density_of_states_mass_mₑ": 2.2, "effective_density_of_valence_states_at_300_K_per_cm3": 8.4e+19, "valence_top_at": "Γ", "distance_to_the_next_valence_band_eV": 0.26}, "ground_state": {"method": "r²SCAN", "program": "dft", "energy_above_hull_meV_per_atom": 7, "magnetic_order": "none"}, "notes_on_the_results": {"notes": ["Holes, whose edge lies at Γ: 0.48 mₑ along b, 1.27 along [101] and 210 at 5° from [10−1], with a harmonic mean of 1.05. Their density-of-states mass, with all bands and valleys, is 2.23 mₑ. At the edge's own wavevector, the next band lies 0.36 eV lower. Among the states within 0.1 eV of the edge, that vertical distance falls to about 0.26 eV.", "The gap of these bands, 0.31 eV, is well under HSE06's with spin–orbit coupling, 0.96, so their edges may be other states than the real ones, or have other shapes."], "on_the_method": {"known_error": "These bands' gap is far from HSE06's, which our tests don't cover, and a light band's mass can then be off by a factor of two or more."}}, "run_times": {"this_property": ["r²SCAN single point with band energies, 6 runs (12 atoms, 100 k-points): from 8 s (bands at 53 k-points) to 20 s (bands at 65 k-points) on 16 vCPUs (Intel Xeon), summing to 89 s.", "BoltzTraP2, band interpolation and Boltzmann transport (12 atoms, 4 bands, 491 irreducible k-points): 23 s on 4 vCPUs (AMD EPYC).", "Together these used 25 vCPU-minutes."]}}